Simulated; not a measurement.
{"formula": "AcAuAsH", "space_group": "P3m1", "property": "electric field gradients and quadrupole couplings", "method": {"name": "r²SCAN", "program": "dft", "known_error": "These runs use's own PAW data, which differ from the ground state's."}, "notes": ["The gradients are for atoms at rest. Vzz is the tensor's principal value of largest size. A coupling is the size of eQVzz/h, for the isotope's tabulated quadrupole moment Q (Stone, IAEA, INDC(NDS)-0833, 2021).", "Spin–orbit coupling is left out, which can move the gradients at and beside Au. In our tests it moved some heavy elements' by next to nothing, and Bi's in Bi₂Se₃ by over half.", "We haven't compared a gradient at Ac with measurement, so the known error doesn't cover it.", "Our tests had no ²H."], "caution": "The crystal's structure or ground state is in some doubt; see the notes after the results.", "structure": {"cell": {"a": 4.458, "c": 4.678}, "sites": [["Ac", "1a", 0, 0, 0], ["Au", "1b", "1/3", "2/3", 0.4584], ["As", "1c", "2/3", "1/3", 0.5782], ["H", "1b", "1/3", "2/3", 0.0676]], "relaxed_in": "r²SCAN", "starting_structure": "a calculated one from the Alexandria database"}, "values": {"sites": {"Ac": {"Vzz_1e21_V_per_m2": 10.5, "asymmetry": 0.0}, "Au": {"Vzz_1e21_V_per_m2": -8.61, "asymmetry": 0.0, "Vzz_axis": "along c (towards a neighbouring H)", "isotope": "197Au", "quadrupole_coupling_size_MHz": 114, "highest_NQR_line_MHz": 57.0}, "As": {"Vzz_1e21_V_per_m2": -11.3, "asymmetry": 0.0, "isotope": "75As", "quadrupole_coupling_size_MHz": 85.1, "highest_NQR_line_MHz": 42.6}, "H": {"Vzz_1e21_V_per_m2": 0.184, "asymmetry": 0.0, "isotope": "2H", "quadrupole_coupling_size_MHz": 0.013, "highest_NQR_line_MHz": 0.01}}}, "ground_state": {"method": "r²SCAN", "program": "dft", "energy_above_hull_meV_per_atom": 0, "magnetic_order": "none"}, "notes_on_the_results": {"notes": ["By Löwdin's projections in the DFT code, Au's d orbitals hold 9.58 electrons, and dxy + dx²−y² − (dxz + dyz)/2 − dz² is −0.01, with z along the axis of Vzz. These counts move charge from anions to cations, so they compare only between sites with like neighbours, and to about 0.03 electron. A positive imbalance makes Vzz more positive, but uneven p orbitals, which aren't counted, often outweigh it.", "The gradient at Au is less sure than the known error says. Those of linear gold(I) were 11 to 38% too small, and those of square-planar gold(III) up to 1.9 mm/s off, most of all where the measured one is near zero.", "The remaining notes are on the crystal's structure and ground state.", "In r²SCAN, a gap as narrow as this crystal's is often half the real one, or less."]}, "run_times": {"this_property": ["r²SCAN single point with electric field gradients (4 atoms, 486 k-points): 16 s on 4 vCPUs (Intel Xeon).", "r²SCAN single point (4 atoms, 486 k-points): 17 s on 4 vCPUs (Intel Xeon).", "Together these used 2.2 vCPU-minutes."]}}